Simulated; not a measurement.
{"material": "amorphous Al₀.₆Ge₀.₄O₁.₇ on 4H-SiC", "family": "amorphous insulators on GaN and silicon carbide", "design": {"channel": "4H-SiC", "host": "Al", "guest": "Ge", "share": 0.4, "nitrogen": 0}, "what": "one periodic stack of amorphous Al₀.₆Ge₀.₄O₁.₇ and 4H-SiC(0001), with two interfaces", "formula": "Al24C120Ge16H24O80Si120", "method": "Quenched from the melt with the learned potential PET-MAD, and partly relaxed in r²SCAN with the channel's inner planes held. The barriers use this stack's line-up, HSE06 edges for the channel, and dielectric-dependent PBE0 edges for the vibrating glass. The channel is two mirrored halves, whose backs are capped with hydrogen and face each other across a gap.", "check_against_measurements": {"summary": "Barriers for holes were compared with 18 photoemission values from three groups, mostly of simple oxides on GaN. A change of insulator within one group's values was 0.63 eV off, against 1.03 eV for predicting no change, but among the metal oxides alone it was hardly better than predicting no change. Barriers for electrons failed the same check (1.6 eV off, no better than no change), and oxynitrides, the interface's own dipole and the other properties are unchecked.", "properties": {"barrier for holes": {"bar": "missed, with an error in a change of 0.63 eV, where 0.5 was allowed and predicting no change gives 1.03", "least_change_taken_as_resolved": "0.65 eV"}}, "failed": {"barrier for electrons": "an error in a change of 1.63 eV, against a bar of 0.50 and 1.60 for predicting no change"}}, "known_limit": "Against 12 measured cases on GaN and SiC, ten of this method's conduction edges were within about 0.8 eV, as often high as low. MgO's was about 3 eV too low, and that of an oxide of Al and Ti 1.5 eV too high. So a change in the barrier for electrons between insulators was no better than predicting none.", "caveats": ["By our own rule, a cell is partly crystallised if its cations' strongest Bragg peak is over half a perfect crystal's. Glassy ones have 0.15 to 0.4 of it, and some lie between.", "The hybrid's gaps of these glasses can miss those of real films by about 2 eV either way. Silica's is 9.9 eV against a measured 8.9 (Afanas'ev and Stesmans, 2000), and MgO's barriers on GaN are 2.3 eV for holes and 0.1 for electrons, against a measured 1.2 and 2.8 (Supardan and colleagues, 2019)."], "against_photoemission": "This very pair wasn't compared. In the check's Al₂O₃ on 4H-SiC, the insulator's conduction edge over the channel's valence edge is 0.82 eV below one group's measured value, and the barrier for holes is 0.71 eV above one group's measured value. This design may miss by another amount.", "quench_ps": 13.8, "partly_crystallised": false, "strongest_bragg_peak_of_the_cations": 0.266, "barriers_ev": {"electrons": 0.488, "holes": 3.147}, "r2scan_gap_at_one_k_point_ev": 0.037, "largest_force_left_ev_angstrom": 0.22, "structure_from_learned_potential": {"lattice_angstrom": [[9.228, 5.328, 0.0], [-9.228, 5.328, 0.0], [0.0, 0.0, 46.164]], "sites_fractional": [["Si", 0.9968, 0.5091, 0.5954], ["Si", 0.1618, 0.8352, 0.5953], ["Si", 0.9935, 0.0015, 0.5942], ["Si", 0.1625, 0.3337, 0.5947], ["Si", 0.3365, 0.6722, 0.5955], ["Si", 0.3288, 0.1692, 0.595], ["Si", 0.4995, 0.5045, 0.5943], ["Si", 0.6673, 0.8378, 0.5925], ["Si", 0.5055, 0.0117, 0.5965], ["Si", 0.6665, 0.3404, 0.5918], ["Si", 0.8295, 0.6681, 0.5915], ["Si", 0.8312, 0.1748, 0.5944], ["C", 0.1678, 0.6713, 0.5811], ["C", 0.3322, 0.0019, 0.5819], ["C", 0.1627, 0.1672, 0.58], ["C", 0.3303, 0.5017, 0.5805], ["C", 0.5006, 0.8408, 0.5806], ["C", 0.4956, 0.3358, 0.5799], ["C", 0.665, 0.6699, 0.5785], ["C", 0.8314, 0.0069, 0.5795], ["C", 0.6666, 0.1717, 0.5792], ["C", 0.8336, 0.5048, 0.5782], ["C", 0.9987, 0.837, 0.5795], ["C", 0.9985, 0.3407, 0.5808], ["Si", 0.167, 0.6673, 0.5402], ["Si", 0.3332, 1.0, 0.5404], ["Si", 0.1661, 0.1666, 0.5397], ["Si", 0.3325, 0.5001, 0.54], ["Si", 0.4998, 0.8351, 0.5399], ["Si", 0.4985, 0.3336, 0.5395], ["Si", 0.6661, 0.6668, 0.5388], ["Si", 0.8331, 0.0015, 0.5393], ["Si", 0.6666, 0.1666, 0.5393], ["Si", 0.8339, 0.5006, 0.5386], ["Si", 0.0003, 0.8344, 0.5393], ["Si", 0.9997, 0.3351, 0.54], ["C", 0.1667, 0.5, 0.5256], ["C", 0.3333, 0.8333, 0.5256], ["C", 0.1667, 1.0, 0.5256], ["C", 0.3333, 0.3333, 0.5256], ["C", 0.5, 0.6667, 0.5256], ["C", 0.5, 0.1667, 0.5256], ["C", 0.6667, 0.5, 0.5256], ["C", 0.8333, 0.8333, 0.5256], ["C", 0.6667, 1.0, 0.5256], ["C", 0.8333, 0.3333, 0.5256], ["C", 0.0, 0.6667, 0.5256], ["C", 0.0, 0.1667, 0.5256], ["Si", 0.1667, 0.5, 0.4845], ["Si", 0.3333, 0.8333, 0.4845], ["Si", 0.1667, 1.0, 0.4845], ["Si", 0.3333, 0.3333, 0.4845], ["Si", 0.5, 0.6667, 0.4845], ["Si", 0.5, 0.1667, 0.4845], ["Si", 0.6667, 0.5, 0.4845], ["Si", 0.8333, 0.8333, 0.4845], ["Si", 0.6667, 1.0, 0.4845], ["Si", 0.8333, 0.3333, 0.4845], ["Si", 0.0, 0.6667, 0.4845], ["Si", 0.0, 0.1667, 0.4845], ["C", 0.1667, 0.6667, 0.4709], ["C", 0.3333, 0.0, 0.4709], ["C", 0.1667, 0.1667, 0.4709], ["C", 0.3333, 0.5, 0.4709], ["C", 0.5, 0.8333, 0.4709], ["C", 0.5, 0.3333, 0.4709], ["C", 0.6667, 0.6667, 0.4709], ["C", 0.8333, 0.0, 0.4709], ["C", 0.6667, 0.1667, 0.4709], ["C", 0.8333, 0.5, 0.4709], ["C", 0.0, 0.8333, 0.4709], ["C", 0.0, 0.3333, 0.4709], ["Si", 0.1667, 0.6667, 0.43], ["Si", 0.3333, 0.0, 0.43], ["Si", 0.1667, 0.1667, 0.43], ["Si", 0.3333, 0.5, 0.43], ["Si", 0.5, 0.8333, 0.43], ["Si", 0.5, 0.3333, 0.43], ["Si", 0.6667, 0.6667, 0.43], ["Si", 0.8333, 0.0, 0.43], ["Si", 0.6667, 0.1667, 0.43], ["Si", 0.8333, 0.5, 0.43], ["Si", 0.0, 0.8333, 0.43], ["Si", 0.0, 0.3333, 0.43], ["C", 1.0, 0.5, 0.4165], ["C", 0.1667, 0.8333, 0.4165], ["C", 0.0, 0.0, 0.4165], ["C", 0.1667, 0.3333, 0.4165], ["C", 0.3333, 0.6667, 0.4165], ["C", 0.3333, 0.1667, 0.4165], ["C", 0.5, 0.5, 0.4165], ["C", 0.6667, 0.8333, 0.4165], ["C", 0.5, 1.0, 0.4165], ["C", 0.6667, 0.3333, 0.4165], ["C", 0.8333, 0.6667, 0.4165], ["C", 0.8333, 0.1667, 0.4165], ["Si", 1.0, 0.5, 0.3755], ["Si", 0.1667, 0.8333, 0.3755], ["Si", 0.0, 0.0, 0.3755], ["Si", 0.1667, 0.3333, 0.3755], ["Si", 0.3333, 0.6667, 0.3755], ["Si", 0.3333, 0.1667, 0.3755], ["Si", 0.5, 0.5, 0.3755], ["Si", 0.6667, 0.8333, 0.3755], ["Si", 0.5, 1.0, 0.3755], ["Si", 0.6667, 0.3333, 0.3755], ["Si", 0.8333, 0.6667, 0.3755], ["Si", 0.8333, 0.1667, 0.3755], ["C", 0.1667, 0.6667, 0.3618], ["C", 0.3333, 0.0, 0.3618], ["C", 0.1667, 0.1667, 0.3618], ["C", 0.3333, 0.5, 0.3618], ["C", 0.5, 0.8333, 0.3618], ["C", 0.5, 0.3333, 0.3618], ["C", 0.6667, 0.6667, 0.3618], ["C", 0.8333, 0.0, 0.3618], ["C", 0.6667, 0.1667, 0.3618], ["C", 0.8333, 0.5, 0.3618], ["C", 0.0, 0.8333, 0.3618], ["C", 0.0, 0.3333, 0.3618], ["H", 0.1667, 0.6667, 0.3386], ["H", 0.3333, 0.0, 0.3386], ["H", 0.1667, 0.1667, 0.3386], ["H", 0.3333, 0.5, 0.3386], ["H", 0.5, 0.8333, 0.3386], ["H", 0.5, 0.3333, 0.3386], ["H", 0.6667, 0.6667, 0.3386], ["H", 0.8333, 0.0, 0.3386], ["H", 0.6667, 0.1667, 0.3386], ["H", 0.8333, 0.5, 0.3386], ["H", 0.0, 0.8333, 0.3386], ["H", 0.0, 0.3333, 0.3386], ["Si", 0.0048, 0.5048, 0.9986], ["Si", 0.1691, 0.8348, 0.9997], ["Si", 0.0026, 0.0001, 0.0015], ["Si", 0.1699, 0.3362, 0.9988], ["Si", 0.334, 0.6694, 0.9995], ["Si", 0.3325, 0.1688, 0.0015], ["Si", 0.5062, 0.5032, 1.0], ["Si", 0.6641, 0.8317, 0.9994], ["Si", 0.5013, 0.0073, 0.9978], ["Si", 0.6696, 0.3366, 0.9997], ["Si", 0.8362, 0.6749, 0.9994], ["Si", 0.842, 0.1709, 0.9968], ["C", 0.1684, 0.6691, 0.0145], ["C", 0.335, 0.0023, 0.0137], ["C", 0.1668, 0.1689, 0.0142], ["C", 0.3375, 0.5024, 0.0127], ["C", 0.5012, 0.8393, 0.0124], ["C", 0.5022, 0.3354, 0.0142], ["C", 0.6692, 0.6695, 0.0143], ["C", 0.8336, 0.0006, 0.0125], ["C", 0.6722, 0.1694, 0.0121], ["C", 0.8355, 0.5052, 0.012], ["C", 0.0025, 0.8346, 0.0141], ["C", 0.0029, 0.3366, 0.0129], ["Si", 0.1669, 0.6668, 0.0544], ["Si", 0.3339, 0.9999, 0.0543], ["Si", 0.1666, 0.1673, 0.0547], ["Si", 0.3338, 0.5003, 0.0539], ["Si", 0.5001, 0.835, 0.0537], ["Si", 0.5005, 0.3339, 0.0546], ["Si", 0.6671, 0.6671, 0.0546], ["Si", 0.8329, 0.0004, 0.0538], ["Si", 0.668, 0.1668, 0.0535], ["Si", 0.8338, 0.501, 0.0537], ["Si", 0.0003, 0.833, 0.0546], ["Si", 0.0003, 0.3339, 0.0537], ["C", 0.1667, 0.5, 0.0681], ["C", 0.3333, 0.8333, 0.0681], ["C", 0.1667, 1.0, 0.0681], ["C", 0.3333, 0.3333, 0.0681], ["C", 0.5, 0.6667, 0.0681], ["C", 0.5, 0.1667, 0.0681], ["C", 0.6667, 0.5, 0.0681], ["C", 0.8333, 0.8333, 0.0681], ["C", 0.6667, 1.0, 0.0681], ["C", 0.8333, 0.3333, 0.0681], ["C", 0.0, 0.6667, 0.0681], ["C", 0.0, 0.1667, 0.0681], ["Si", 0.1667, 0.5, 0.1091], ["Si", 0.3333, 0.8333, 0.1091], ["Si", 0.1667, 1.0, 0.1091], ["Si", 0.3333, 0.3333, 0.1091], ["Si", 0.5, 0.6667, 0.1091], ["Si", 0.5, 0.1667, 0.1091], ["Si", 0.6667, 0.5, 0.1091], ["Si", 0.8333, 0.8333, 0.1091], ["Si", 0.6667, 1.0, 0.1091], ["Si", 0.8333, 0.3333, 0.1091], ["Si", 0.0, 0.6667, 0.1091], ["Si", 0.0, 0.1667, 0.1091], ["C", 0.1667, 0.6667, 0.1227], ["C", 0.3333, 0.0, 0.1227], ["C", 0.1667, 0.1667, 0.1227], ["C", 0.3333, 0.5, 0.1227], ["C", 0.5, 0.8333, 0.1227], ["C", 0.5, 0.3333, 0.1227], ["C", 0.6667, 0.6667, 0.1227], ["C", 0.8333, 0.0, 0.1227], ["C", 0.6667, 0.1667, 0.1227], ["C", 0.8333, 0.5, 0.1227], ["C", 0.0, 0.8333, 0.1227], ["C", 0.0, 0.3333, 0.1227], ["Si", 0.1667, 0.6667, 0.1636], ["Si", 0.3333, 0.0, 0.1636], ["Si", 0.1667, 0.1667, 0.1636], ["Si", 0.3333, 0.5, 0.1636], ["Si", 0.5, 0.8333, 0.1636], ["Si", 0.5, 0.3333, 0.1636], ["Si", 0.6667, 0.6667, 0.1636], ["Si", 0.8333, 0.0, 0.1636], ["Si", 0.6667, 0.1667, 0.1636], ["Si", 0.8333, 0.5, 0.1636], ["Si", 0.0, 0.8333, 0.1636], ["Si", 0.0, 0.3333, 0.1636], ["C", 1.0, 0.5, 0.1771], ["C", 0.1667, 0.8333, 0.1771], ["C", 0.0, 0.0, 0.1771], ["C", 0.1667, 0.3333, 0.1771], ["C", 0.3333, 0.6667, 0.1771], ["C", 0.3333, 0.1667, 0.1771], ["C", 0.5, 0.5, 0.1771], ["C", 0.6667, 0.8333, 0.1771], ["C", 0.5, 1.0, 0.1771], ["C", 0.6667, 0.3333, 0.1771], ["C", 0.8333, 0.6667, 0.1771], ["C", 0.8333, 0.1667, 0.1771], ["Si", 1.0, 0.5, 0.2182], ["Si", 0.1667, 0.8333, 0.2182], ["Si", 0.0, 0.0, 0.2182], ["Si", 0.1667, 0.3333, 0.2182], ["Si", 0.3333, 0.6667, 0.2182], ["Si", 0.3333, 0.1667, 0.2182], ["Si", 0.5, 0.5, 0.2182], ["Si", 0.6667, 0.8333, 0.2182], ["Si", 0.5, 1.0, 0.2182], ["Si", 0.6667, 0.3333, 0.2182], ["Si", 0.8333, 0.6667, 0.2182], ["Si", 0.8333, 0.1667, 0.2182], ["C", 0.1667, 0.6667, 0.2318], ["C", 0.3333, 0.0, 0.2318], ["C", 0.1667, 0.1667, 0.2318], ["C", 0.3333, 0.5, 0.2318], ["C", 0.5, 0.8333, 0.2318], ["C", 0.5, 0.3333, 0.2318], ["C", 0.6667, 0.6667, 0.2318], ["C", 0.8333, 0.0, 0.2318], ["C", 0.6667, 0.1667, 0.2318], ["C", 0.8333, 0.5, 0.2318], ["C", 0.0, 0.8333, 0.2318], ["C", 0.0, 0.3333, 0.2318], ["H", 0.1667, 0.6667, 0.255], ["H", 0.3333, 0.0, 0.255], ["H", 0.1667, 0.1667, 0.255], ["H", 0.3333, 0.5, 0.255], ["H", 0.5, 0.8333, 0.255], ["H", 0.5, 0.3333, 0.255], ["H", 0.6667, 0.6667, 0.255], ["H", 0.8333, 0.0, 0.255], ["H", 0.6667, 0.1667, 0.255], ["H", 0.8333, 0.5, 0.255], ["H", 0.0, 0.8333, 0.255], ["H", 0.0, 0.3333, 0.255], ["O", 0.8282, 0.6668, 0.6265], ["O", 0.9946, 0.6286, 0.6853], ["O", 0.7707, 0.8115, 0.9173], ["O", 0.4057, 0.4626, 0.7734], ["O", 0.8674, 0.1741, 0.9618], ["O", 0.6352, 0.2505, 0.7283], ["Al", 0.5452, 0.6274, 0.7023], ["O", 0.8801, 0.6707, 0.74], ["O", 0.4541, 0.3901, 0.8697], ["O", 0.0152, 0.0026, 0.9661], ["Al", 0.0941, 0.33, 0.8693], ["O", 0.2436, 0.5118, 0.8695], ["Al", 0.332, 0.6561, 0.8442], ["O", 0.8707, 0.2673, 0.7825], ["O", 0.8511, 0.3732, 0.8354], ["Al", 0.2186, 0.3988, 0.6904], ["Al", 0.9407, 0.4381, 0.6928], ["O", 0.5294, 0.0477, 0.631], ["Al", 0.9664, 0.0528, 0.8808], ["Ge", 0.0056, 0.0814, 0.7051], ["Ge", 0.3304, 0.2266, 0.8556], ["O", 0.2429, 0.4143, 0.7301], ["O", 0.8211, 0.6096, 0.859], ["O", 0.4962, 0.2181, 0.6732], ["O", 0.8832, 0.8883, 0.8609], ["O", 0.9896, 0.5337, 0.6301], ["O", 0.1403, 0.3109, 0.6291], ["O", 0.7589, 0.3439, 0.6793], ["O", 0.6488, 0.977, 0.7656], ["Al", 0.1016, 0.203, 0.8092], ["O", 0.613, 0.4497, 0.8134], ["O", 0.0183, 0.5212, 0.9638], ["O", 0.3178, 0.1668, 0.6296], ["O", 0.1028, 0.0262, 0.8145], ["O", 0.1686, 0.3253, 0.9639], ["O", 0.9725, 0.428, 0.7293], ["Ge", 0.6608, 0.6669, 0.9448], ["Al", 0.0163, 0.4607, 0.8079], ["Al", 0.3121, 0.555, 0.7582], ["O", 0.4815, 0.7044, 0.7321], ["O", 0.3369, 0.1726, 0.9662], ["O", 0.5579, 0.1886, 0.7811], ["Al", 0.2353, 0.7601, 0.7951], ["O", 0.497, 0.0322, 0.9621], ["Ge", 0.4933, 0.1897, 0.9495], ["O", 0.9987, 0.0697, 0.9175], ["O", 0.3009, 0.131, 0.7678], ["O", 0.654, 0.0936, 0.8239], ["Al", 0.497, 0.4171, 0.9069], ["Al", 0.8249, 0.7011, 0.8915], ["O", 0.1277, 0.4774, 0.775], ["Al", 0.8437, 0.1925, 0.8364], ["Ge", 0.6037, 0.3467, 0.7009], ["Ge", 0.9765, 0.6844, 0.6484], ["O", 0.6487, 0.8078, 0.9644], ["O", 0.6404, 0.7596, 0.6763], ["Al", 0.1716, 0.6769, 0.9497], ["Al", 0.947, 0.7567, 0.7075], ["O", 0.6281, 0.5201, 0.7028], ["O", 0.3863, 0.1039, 0.851], ["Al", 0.4575, 0.9977, 0.8373], ["Ge", 0.9511, 0.8923, 0.9355], ["O", 0.1473, 0.1838, 0.8659], ["Al", 0.6389, 0.2176, 0.6503], ["Ge", 0.6837, 0.1341, 0.7851], ["Ge", 0.0092, 0.3166, 0.7514], ["Ge", 0.2608, 0.5285, 0.9099], ["Al", 0.814, 0.872, 0.6547], ["O", 0.1137, 0.8109, 0.78], ["O", 0.4249, 0.8375, 0.8519], ["O", 0.9047, 0.555, 0.7988], ["O", 0.6685, 0.8278, 0.6275], ["O", 0.0992, 0.3482, 0.9093], ["O", 0.3615, 0.682, 0.6299], ["O", 0.138, 0.8249, 0.6306], ["O", 0.8341, 0.7042, 0.9633], ["O", 0.4112, 0.2691, 0.7262], ["O", 0.8332, 0.1877, 0.6301], ["Al", 0.4976, 0.662, 0.648], ["O", 0.8391, 0.7724, 0.7991], ["O", 0.4745, 0.2456, 0.9155], ["O", 0.1698, 0.2128, 0.6869], ["O", 0.6749, 0.3509, 0.6258], ["O", 0.9978, 0.804, 0.9092], ["O", 0.1209, 0.2348, 0.7716], ["O", 0.0255, 0.9433, 0.719], ["O", 0.4185, 0.527, 0.9166], ["O", 0.9038, 0.1741, 0.8709], ["O", 0.5072, 0.5247, 0.6285], ["O", 0.9659, 0.9931, 0.6286], ["Ge", 0.7829, 0.4981, 0.8298], ["O", 0.0463, 0.3677, 0.6769], ["Al", 0.292, 0.2882, 0.7522], ["Ge", 0.4857, 0.8626, 0.7478], ["O", 0.347, 0.7313, 0.771], ["O", 0.411, 0.9674, 0.7357], ["O", 0.6764, 0.558, 0.9133], ["O", 0.0563, 0.329, 0.8286], ["O", 0.3211, 0.6708, 0.9649], ["Al", 0.219, 0.9925, 0.7926], ["Al", 0.024, 0.222, 0.9409], ["Al", 0.9865, 0.2133, 0.6513], ["O", 0.937, 0.1587, 0.7293], ["O", 0.1634, 0.825, 0.9645], ["O", 0.3451, 0.9424, 0.8057], ["O", 0.657, 0.33, 0.9643], ["O", 0.8888, 0.0491, 0.6747], ["O", 0.5317, 0.5102, 0.9647], ["Al", 0.9222, 0.7, 0.7755], ["O", 0.2093, 0.6554, 0.9139], ["O", 0.1761, 0.6271, 0.8218], ["Ge", 0.4662, 0.1562, 0.7468], ["O", 0.4493, 0.6151, 0.8239], ["Ge", 0.46, 0.4712, 0.811], ["Ge", 0.2921, 0.0903, 0.6656], ["Ge", 0.9093, 0.9121, 0.8231], ["O", 0.898, 0.0708, 0.8162], ["O", 0.3858, 0.5443, 0.6801], ["O", 0.9153, 0.7945, 0.6715], ["O", 0.3048, 0.2946, 0.8203]]}, "structure_after_r2scan": {"lattice_angstrom": [[9.228, 5.328, 0.0], [-9.228, 5.328, 0.0], [0.0, 0.0, 46.164]], "sites_fractional": [["Si", 0.9971, 0.5036, 0.5953], ["Si", 0.162, 0.8297, 0.5956], ["Si", 0.9954, 0.9992, 0.5945], ["Si", 0.1621, 0.3283, 0.5953], ["Si", 0.3373, 0.6669, 0.5964], ["Si", 0.3304, 0.165, 0.5954], ["Si", 0.4997, 0.4989, 0.5941], ["Si", 0.6668, 0.8326, 0.5938], ["Si", 0.5049, 0.0053, 0.5961], ["Si", 0.6674, 0.3363, 0.5929], ["Si", 0.83, 0.6662, 0.5923], ["Si", 0.8302, 0.1687, 0.5951], ["C", 0.1675, 0.6655, 0.5815], ["C", 0.3309, 0.9962, 0.582], ["C", 0.1634, 0.1626, 0.5802], ["C", 0.3285, 0.4956, 0.5808], ["C", 0.4993, 0.8343, 0.5811], ["C", 0.4958, 0.3302, 0.5802], ["C", 0.6639, 0.6652, 0.579], ["C", 0.8302, 0.0013, 0.5802], ["C", 0.6659, 0.1669, 0.5795], ["C", 0.8324, 0.5014, 0.579], ["C", 0.9982, 0.8334, 0.5801], ["C", 0.9965, 0.3347, 0.5813], ["Si", 0.1678, 0.6669, 0.5401], ["Si", 0.3333, 0.9995, 0.5403], ["Si", 0.1667, 0.1664, 0.5396], ["Si", 0.3326, 0.4995, 0.5399], ["Si", 0.5003, 0.8343, 0.54], ["Si", 0.4993, 0.3331, 0.5395], ["Si", 0.6666, 0.6668, 0.5389], ["Si", 0.8331, 0.0009, 0.5395], ["Si", 0.6672, 0.1668, 0.5393], ["Si", 0.8339, 0.5007, 0.5389], ["Si", 0.0007, 0.8344, 0.5394], ["Si", 0.9998, 0.3343, 0.54], ["C", 0.1667, 0.5, 0.5256], ["C", 0.3333, 0.8333, 0.5256], ["C", 0.1667, 1.0, 0.5256], ["C", 0.3333, 0.3333, 0.5256], ["C", 0.5, 0.6667, 0.5256], ["C", 0.5, 0.1667, 0.5256], ["C", 0.6667, 0.5, 0.5256], ["C", 0.8333, 0.8333, 0.5256], ["C", 0.6667, 1.0, 0.5256], ["C", 0.8333, 0.3333, 0.5256], ["C", 0.0, 0.6667, 0.5256], ["C", 0.0, 0.1667, 0.5256], ["Si", 0.1667, 0.5, 0.4845], ["Si", 0.3333, 0.8333, 0.4845], ["Si", 0.1667, 1.0, 0.4845], ["Si", 0.3333, 0.3333, 0.4845], ["Si", 0.5, 0.6667, 0.4845], ["Si", 0.5, 0.1667, 0.4845], ["Si", 0.6667, 0.5, 0.4845], ["Si", 0.8333, 0.8333, 0.4845], ["Si", 0.6667, 1.0, 0.4845], ["Si", 0.8333, 0.3333, 0.4845], ["Si", 0.0, 0.6667, 0.4845], ["Si", 0.0, 0.1667, 0.4845], ["C", 0.1667, 0.6667, 0.4709], ["C", 0.3333, 0.0, 0.4709], ["C", 0.1667, 0.1667, 0.4709], ["C", 0.3333, 0.5, 0.4709], ["C", 0.5, 0.8333, 0.4709], ["C", 0.5, 0.3333, 0.4709], ["C", 0.6667, 0.6667, 0.4709], ["C", 0.8333, 0.0, 0.4709], ["C", 0.6667, 0.1667, 0.4709], ["C", 0.8333, 0.5, 0.4709], ["C", 0.0, 0.8333, 0.4709], ["C", 0.0, 0.3333, 0.4709], ["Si", 0.1667, 0.6667, 0.43], ["Si", 0.3333, 0.0, 0.43], ["Si", 0.1667, 0.1667, 0.43], ["Si", 0.3333, 0.5, 0.43], ["Si", 0.5, 0.8333, 0.43], ["Si", 0.5, 0.3333, 0.43], ["Si", 0.6667, 0.6667, 0.43], ["Si", 0.8333, 0.0, 0.43], ["Si", 0.6667, 0.1667, 0.43], ["Si", 0.8333, 0.5, 0.43], ["Si", 0.0, 0.8333, 0.43], ["Si", 0.0, 0.3333, 0.43], ["C", 1.0, 0.5, 0.4165], ["C", 0.1667, 0.8333, 0.4165], ["C", 0.0, 0.0, 0.4165], ["C", 0.1667, 0.3333, 0.4165], ["C", 0.3333, 0.6667, 0.4165], ["C", 0.3333, 0.1667, 0.4165], ["C", 0.5, 0.5, 0.4165], ["C", 0.6667, 0.8333, 0.4165], ["C", 0.5, 1.0, 0.4165], ["C", 0.6667, 0.3333, 0.4165], ["C", 0.8333, 0.6667, 0.4165], ["C", 0.8333, 0.1667, 0.4165], ["Si", 1.0, 0.5, 0.3755], ["Si", 0.1667, 0.8333, 0.3755], ["Si", 0.0, 0.0, 0.3755], ["Si", 0.1667, 0.3333, 0.3755], ["Si", 0.3333, 0.6667, 0.3755], ["Si", 0.3333, 0.1667, 0.3755], ["Si", 0.5, 0.5, 0.3755], ["Si", 0.6667, 0.8333, 0.3755], ["Si", 0.5, 1.0, 0.3755], ["Si", 0.6667, 0.3333, 0.3755], ["Si", 0.8333, 0.6667, 0.3755], ["Si", 0.8333, 0.1667, 0.3755], ["C", 0.1667, 0.6667, 0.3618], ["C", 0.3333, 0.0, 0.3618], ["C", 0.1667, 0.1667, 0.3618], ["C", 0.3333, 0.5, 0.3618], ["C", 0.5, 0.8333, 0.3618], ["C", 0.5, 0.3333, 0.3618], ["C", 0.6667, 0.6667, 0.3618], ["C", 0.8333, 0.0, 0.3618], ["C", 0.6667, 0.1667, 0.3618], ["C", 0.8333, 0.5, 0.3618], ["C", 0.0, 0.8333, 0.3618], ["C", 0.0, 0.3333, 0.3618], ["H", 0.1667, 0.6667, 0.3386], ["H", 0.3333, 0.0, 0.3386], ["H", 0.1667, 0.1667, 0.3386], ["H", 0.3333, 0.5, 0.3386], ["H", 0.5, 0.8333, 0.3386], ["H", 0.5, 0.3333, 0.3386], ["H", 0.6667, 0.6667, 0.3386], ["H", 0.8333, 0.0, 0.3386], ["H", 0.6667, 0.1667, 0.3386], ["H", 0.8333, 0.5, 0.3386], ["H", 0.0, 0.8333, 0.3386], ["H", 0.0, 0.3333, 0.3386], ["Si", 0.0019, 0.5025, 0.9988], ["Si", 0.1659, 0.8345, 0.9999], ["Si", 0.0006, 0.999, 0.0025], ["Si", 0.171, 0.3347, 0.9986], ["Si", 0.3298, 0.6715, 0.9977], ["Si", 0.3334, 0.1682, 0.0012], ["Si", 0.5085, 0.5041, 0.999], ["Si", 0.6663, 0.8298, 0.9982], ["Si", 0.5025, 0.0045, 0.998], ["Si", 0.6694, 0.334, 0.0001], ["Si", 0.8361, 0.6702, 0.0012], ["Si", 0.8447, 0.1666, 0.9963], ["C", 0.1653, 0.6688, 0.0141], ["C", 0.3338, 0.9996, 0.0133], ["C", 0.1672, 0.1673, 0.0144], ["C", 0.3376, 0.504, 0.0113], ["C", 0.5012, 0.8357, 0.0113], ["C", 0.5015, 0.3346, 0.0139], ["C", 0.6694, 0.6684, 0.0143], ["C", 0.8316, 0.9972, 0.0132], ["C", 0.673, 0.1668, 0.012], ["C", 0.8338, 0.5012, 0.013], ["C", 0.0018, 0.8334, 0.0146], ["C", 0.0031, 0.3353, 0.0125], ["Si", 0.1668, 0.6673, 0.0543], ["Si", 0.3336, 0.9994, 0.0542], ["Si", 0.1671, 0.1674, 0.0548], ["Si", 0.3342, 0.5011, 0.0533], ["Si", 0.5005, 0.8343, 0.0533], ["Si", 0.5005, 0.3342, 0.0545], ["Si", 0.6672, 0.6673, 0.0546], ["Si", 0.8323, 0.9998, 0.054], ["Si", 0.6687, 0.1666, 0.0534], ["Si", 0.8335, 0.5002, 0.0542], ["Si", 0.0006, 0.8332, 0.055], ["Si", 0.0005, 0.3338, 0.0535], ["C", 0.1667, 0.5, 0.0681], ["C", 0.3333, 0.8333, 0.0681], ["C", 0.1667, 1.0, 0.0681], ["C", 0.3333, 0.3333, 0.0681], ["C", 0.5, 0.6667, 0.0681], ["C", 0.5, 0.1667, 0.0681], ["C", 0.6667, 0.5, 0.0681], ["C", 0.8333, 0.8333, 0.0681], ["C", 0.6667, 1.0, 0.0681], ["C", 0.8333, 0.3333, 0.0681], ["C", 0.0, 0.6667, 0.0681], ["C", 0.0, 0.1667, 0.0681], ["Si", 0.1667, 0.5, 0.1091], ["Si", 0.3333, 0.8333, 0.1091], ["Si", 0.1667, 1.0, 0.1091], ["Si", 0.3333, 0.3333, 0.1091], ["Si", 0.5, 0.6667, 0.1091], ["Si", 0.5, 0.1667, 0.1091], ["Si", 0.6667, 0.5, 0.1091], ["Si", 0.8333, 0.8333, 0.1091], ["Si", 0.6667, 1.0, 0.1091], ["Si", 0.8333, 0.3333, 0.1091], ["Si", 0.0, 0.6667, 0.1091], ["Si", 0.0, 0.1667, 0.1091], ["C", 0.1667, 0.6667, 0.1227], ["C", 0.3333, 0.0, 0.1227], ["C", 0.1667, 0.1667, 0.1227], ["C", 0.3333, 0.5, 0.1227], ["C", 0.5, 0.8333, 0.1227], ["C", 0.5, 0.3333, 0.1227], ["C", 0.6667, 0.6667, 0.1227], ["C", 0.8333, 0.0, 0.1227], ["C", 0.6667, 0.1667, 0.1227], ["C", 0.8333, 0.5, 0.1227], ["C", 0.0, 0.8333, 0.1227], ["C", 0.0, 0.3333, 0.1227], ["Si", 0.1667, 0.6667, 0.1636], ["Si", 0.3333, 0.0, 0.1636], ["Si", 0.1667, 0.1667, 0.1636], ["Si", 0.3333, 0.5, 0.1636], ["Si", 0.5, 0.8333, 0.1636], ["Si", 0.5, 0.3333, 0.1636], ["Si", 0.6667, 0.6667, 0.1636], ["Si", 0.8333, 0.0, 0.1636], ["Si", 0.6667, 0.1667, 0.1636], ["Si", 0.8333, 0.5, 0.1636], ["Si", 0.0, 0.8333, 0.1636], ["Si", 0.0, 0.3333, 0.1636], ["C", 1.0, 0.5, 0.1771], ["C", 0.1667, 0.8333, 0.1771], ["C", 0.0, 0.0, 0.1771], ["C", 0.1667, 0.3333, 0.1771], ["C", 0.3333, 0.6667, 0.1771], ["C", 0.3333, 0.1667, 0.1771], ["C", 0.5, 0.5, 0.1771], ["C", 0.6667, 0.8333, 0.1771], ["C", 0.5, 1.0, 0.1771], ["C", 0.6667, 0.3333, 0.1771], ["C", 0.8333, 0.6667, 0.1771], ["C", 0.8333, 0.1667, 0.1771], ["Si", 1.0, 0.5, 0.2182], ["Si", 0.1667, 0.8333, 0.2182], ["Si", 0.0, 0.0, 0.2182], ["Si", 0.1667, 0.3333, 0.2182], ["Si", 0.3333, 0.6667, 0.2182], ["Si", 0.3333, 0.1667, 0.2182], ["Si", 0.5, 0.5, 0.2182], ["Si", 0.6667, 0.8333, 0.2182], ["Si", 0.5, 1.0, 0.2182], ["Si", 0.6667, 0.3333, 0.2182], ["Si", 0.8333, 0.6667, 0.2182], ["Si", 0.8333, 0.1667, 0.2182], ["C", 0.1667, 0.6667, 0.2318], ["C", 0.3333, 0.0, 0.2318], ["C", 0.1667, 0.1667, 0.2318], ["C", 0.3333, 0.5, 0.2318], ["C", 0.5, 0.8333, 0.2318], ["C", 0.5, 0.3333, 0.2318], ["C", 0.6667, 0.6667, 0.2318], ["C", 0.8333, 0.0, 0.2318], ["C", 0.6667, 0.1667, 0.2318], ["C", 0.8333, 0.5, 0.2318], ["C", 0.0, 0.8333, 0.2318], ["C", 0.0, 0.3333, 0.2318], ["H", 0.1667, 0.6667, 0.255], ["H", 0.3333, 0.0, 0.255], ["H", 0.1667, 0.1667, 0.255], ["H", 0.3333, 0.5, 0.255], ["H", 0.5, 0.8333, 0.255], ["H", 0.5, 0.3333, 0.255], ["H", 0.6667, 0.6667, 0.255], ["H", 0.8333, 0.0, 0.255], ["H", 0.6667, 0.1667, 0.255], ["H", 0.8333, 0.5, 0.255], ["H", 0.0, 0.8333, 0.255], ["H", 0.0, 0.3333, 0.255], ["O", 0.8338, 0.6723, 0.6279], ["O", 0.0023, 0.6005, 0.6864], ["O", 0.8259, 0.8097, 0.9174], ["O", 0.4092, 0.4035, 0.775], ["O", 0.8777, 0.1574, 0.9622], ["O", 0.6381, 0.2015, 0.7285], ["Al", 0.5426, 0.5802, 0.7018], ["O", 0.8865, 0.6284, 0.7413], ["O", 0.4547, 0.3476, 0.8687], ["O", 0.0048, 0.9942, 0.9669], ["Al", 0.0946, 0.2613, 0.8706], ["O", 0.2301, 0.449, 0.8706], ["Al", 0.3291, 0.5929, 0.8457], ["O", 0.8769, 0.2123, 0.7835], ["O", 0.8542, 0.3097, 0.8376], ["Al", 0.215, 0.3558, 0.6911], ["Al", 0.9473, 0.4066, 0.694], ["O", 0.5286, 0.0324, 0.6308], ["Al", 0.9696, 0.9844, 0.8863], ["Ge", 0.0053, 0.0386, 0.705], ["Ge", 0.3381, 0.1728, 0.8575], ["O", 0.2427, 0.3621, 0.7313], ["O", 0.8268, 0.5431, 0.8628], ["O", 0.5051, 0.1853, 0.6728], ["O", 0.9087, 0.8258, 0.8639], ["O", 0.9871, 0.521, 0.6305], ["O", 0.1349, 0.2953, 0.6293], ["O", 0.7657, 0.3147, 0.6807], ["O", 0.6534, 0.9176, 0.768], ["Al", 0.1051, 0.1398, 0.8102], ["O", 0.6192, 0.3939, 0.8159], ["O", 0.0047, 0.5195, 0.9643], ["O", 0.3209, 0.1572, 0.6302], ["O", 0.1088, 0.9646, 0.8152], ["O", 0.1713, 0.3142, 0.964], ["O", 0.9811, 0.3897, 0.7306], ["Ge", 0.6835, 0.6699, 0.9439], ["Al", 0.0163, 0.3954, 0.8095], ["Al", 0.3196, 0.4993, 0.76], ["O", 0.4861, 0.6504, 0.7334], ["O", 0.3401, 0.1685, 0.9659], ["O", 0.5641, 0.1304, 0.7817], ["Al", 0.2382, 0.6988, 0.797], ["O", 0.4977, 0.0255, 0.9623], ["Ge", 0.4976, 0.1833, 0.9497], ["O", 0.0654, 0.0308, 0.9191], ["O", 0.3067, 0.0718, 0.7686], ["O", 0.658, 0.0325, 0.8253], ["Al", 0.4993, 0.3994, 0.9053], ["Al", 0.8496, 0.6634, 0.8923], ["O", 0.133, 0.4212, 0.7769], ["Al", 0.8463, 0.1257, 0.8388], ["Ge", 0.6041, 0.3015, 0.7022], ["Ge", 0.9806, 0.6673, 0.6495], ["O", 0.6602, 0.8058, 0.9627], ["O", 0.6379, 0.7159, 0.6763], ["Al", 0.1447, 0.661, 0.9447], ["Al", 0.9561, 0.7221, 0.7095], ["O", 0.6222, 0.4724, 0.7053], ["O", 0.4012, 0.0536, 0.855], ["Al", 0.4595, 0.9387, 0.8392], ["Ge", 0.0014, 0.8577, 0.9406], ["O", 0.153, 0.1235, 0.8667], ["Al", 0.6578, 0.1994, 0.6492], ["Ge", 0.6905, 0.0776, 0.7865], ["Ge", 0.0166, 0.2724, 0.7515], ["Ge", 0.2368, 0.4694, 0.9108], ["Al", 0.8101, 0.8327, 0.6546], ["O", 0.117, 0.7479, 0.7813], ["O", 0.4223, 0.7752, 0.8534], ["O", 0.9071, 0.4921, 0.8006], ["O", 0.6682, 0.8155, 0.6289], ["O", 0.0896, 0.2834, 0.9104], ["O", 0.3603, 0.6676, 0.631], ["O", 0.1387, 0.813, 0.6312], ["O", 0.8444, 0.6957, 0.9647], ["O", 0.4126, 0.214, 0.7273], ["O", 0.8271, 0.1711, 0.6315], ["Al", 0.4906, 0.6378, 0.649], ["O", 0.8447, 0.7052, 0.8027], ["O", 0.4849, 0.2325, 0.9152], ["O", 0.1671, 0.1707, 0.6866], ["O", 0.6776, 0.338, 0.627], ["O", 0.0114, 0.73, 0.9155], ["O", 0.1259, 0.1767, 0.773], ["O", 0.0319, 0.9075, 0.721], ["O", 0.4019, 0.4839, 0.9167], ["O", 0.905, 0.1003, 0.8733], ["O", 0.5039, 0.5074, 0.6285], ["O", 0.9695, 0.9951, 0.6296], ["Ge", 0.7889, 0.4382, 0.8322], ["O", 0.0426, 0.3249, 0.6782], ["Al", 0.2934, 0.2296, 0.7536], ["Ge", 0.4912, 0.8068, 0.7496], ["O", 0.3556, 0.6751, 0.7735], ["O", 0.4171, 0.9115, 0.7374], ["O", 0.676, 0.5528, 0.9123], ["O", 0.0548, 0.2611, 0.8301], ["O", 0.3043, 0.6849, 0.9639], ["Al", 0.2226, 0.9313, 0.7927], ["Al", 0.0349, 0.1665, 0.9442], ["Al", 0.9821, 0.1687, 0.6503], ["O", 0.9391, 0.1127, 0.7306], ["O", 0.1423, 0.8258, 0.963], ["O", 0.3446, 0.8825, 0.8082], ["O", 0.6584, 0.3257, 0.9647], ["O", 0.8809, 0.0068, 0.6763], ["O", 0.5468, 0.5168, 0.9642], ["Al", 0.9248, 0.6373, 0.7771], ["O", 0.1826, 0.5942, 0.9132], ["O", 0.175, 0.5648, 0.8234], ["Ge", 0.4709, 0.1009, 0.7474], ["O", 0.445, 0.5499, 0.8258], ["Ge", 0.4626, 0.4096, 0.8129], ["Ge", 0.3049, 0.0603, 0.6634], ["Ge", 0.9198, 0.8503, 0.8253], ["O", 0.8996, 0.0029, 0.8187], ["O", 0.3798, 0.5067, 0.6807], ["O", 0.9214, 0.7686, 0.6739], ["O", 0.3101, 0.2306, 0.8212]]}, "definitions": "The barrier for holes is the channel's valence edge less the insulator's, and that for electrons is the insulator's conduction edge less the channel's. By our own rule, the glass's valence edge passes over one filled level for every 20 anions, which in oxides usually puts it 0.2 to 0.7 eV under the highest, and with nitrogen can put it further. Its conduction edge passes over up to as many empty levels that are spread over fewer than ten atoms.", "run_times": ["r²SCAN and HSE06 on the channel's crystal (8 atoms): 8 s on 16 vCPUs (Intel Xeon).", "melt, quench and vibrations of the glass with PET-MAD, 6 runs (116 atoms): 2,377 to 3,209 s each on 4 vCPUs (AMD EPYC).", "r²SCAN relaxation of the glass in the DFT code, 6 runs (116 atoms): 170 to 387 s each on 16 vCPUs (AMD EPYC, Intel Xeon).", "levels of the glass in the DFT code, once with HSE06 and twice with dielectric-dependent PBE0, 6 runs (116 atoms): 204 to 743 s each on 16 vCPUs (AMD EPYC, Intel Xeon).", "melt and quench of the insulator on the channel with PET-MAD, 10 runs (288 atoms): 1,035 to 1,558 s each on 16 vCPUs (AMD EPYC).", "r²SCAN relaxation of the stack in the DFT code, 10 runs (384 atoms): 183 to 391 s each on 16 vCPUs (AMD EPYC, Intel Xeon)."]}